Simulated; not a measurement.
{"formula": "RbAuUSeS2", "space_group": "Cmcm", "property": "band gap", "method": {"name": "HSE06, without phonons or spin–orbit coupling", "program": "dft", "known_error": "We have no test on such magnets, and in our tests on four magnetic dioxides of actinides HSE06 missed the measured gap by 0.3 eV on average."}, "notes": ["HSE06 with spin–orbit coupling isn't set up here for magnets.", "Spin–orbit coupling, which is left out, splits a partly filled f shell, and may change this gap markedly.", "Coordinates of k are in the reciprocal axes of the conventional cell.", "The remaining notes are on the crystal's structure and ground state.", "A partly filled 5f shell has several states in r²SCAN, and a calculation can end in one that is up to 0.1 eV per atom above the lowest, with another gap and another ranking of the magnetic orders.", "The ground state's moments on uranium are the spins alone, without the orbital moments that spin–orbit coupling brings. The real moments on uranium, and their order, may be quite different, or they may vanish.", "r²SCAN puts the filled 5f levels of uranium too high and the empty ones too low, so the real gap may be much wider than r²SCAN's.", "r²SCAN+rVV10 can choose the wrong magnetic order, or give one to a crystal that really has none."], "caution": "The crystal's structure or ground state is in some doubt; see the notes after the results.", "values": {"band_gap_eV": 2.08, "gap_type": "indirect", "valence_top_at": "zone-boundary point k = (0, 1, 0)", "conduction_bottom_at": "zone-boundary point k = (0.5, 0.5, 0.5)", "least_direct_gap_eV": 2.35, "least_direct_gap_at": "zone-boundary point k = (0, 1, 0)", "band_gap_with_spin_orbit_eV": null}, "structure": {"cell": {"a": 4.123, "b": 14.725, "c": 10.619}, "sites": [["Rb", "4c", 0, 0.2495, 0.25], ["Au", "4c", 0, 0.5526, 0.25], ["U", "4a", 0, 0, 0], ["Se", "4c", 0, 0.931, 0.25], ["S", "8f", 0, 0.3802, 0.5426]], "relaxed_in": "r²SCAN+rVV10", "starting_structure": "a calculated one from the Open Quantum Materials Database"}, "ground_state": {"method": "r²SCAN+rVV10", "program": "dft", "energy_above_hull_meV_per_atom": 12, "band_gap_eV": 0.58, "magnetic_order": "antiferromagnetic"}, "notes_on_the_results": {"notes": ["The remaining notes are on the crystal's structure and ground state.", "Against the structure on which the magnetic orders were first compared, the lowest one's relaxation strains the crystal by up to 1.7% and shifts atoms by up to 0.04 Å."]}, "run_times": {"this_property": ["HSE06 single point with band energies, 2 runs (12 atoms, 24 k-points, bands at 7 k-points, spin-polarised): 7.2 to 12 min each on 16 vCPUs.", "PBEsol+U single point, 2 runs (12 atoms, 10 k-points, spin-polarised): 18 s to 2.5 min each on 4 vCPUs (Intel Xeon).", "PBEsol+U search for the lowest filling of the orbitals (12 atoms, 10 k-points, spin-polarised, light settings): 1.8 min on 4 vCPUs (Intel Xeon).", "Together these used 5.3 vCPU-hours."]}}